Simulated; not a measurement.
{"formula": "YNiIn2", "space_group": "Cmcm", "property": "Bader charges", "method": {"name": "r²SCAN, with Bader's analysis of the density", "program": "our DFT code", "known_error": "In our tests on over 100 crystals, our DFT code's and VASP's mean charges of an element differed by 0.01 e in the median, and by about 0.3 e at most, in perchlorates, where our DFT code's match a calculation with all the electrons."}, "notes": ["A Bader charge is not an oxidation state: in a salt it's usually smaller, and in an alloy it also counts how the atoms share the space.", "Our own script averages the atoms' charges, and gives any maximum of the density on a bond between two like atoms of a non-metal or metalloid to those atoms.", "Electrons between the atoms, as in an electride, count as an atom's unless the density has a maximum there."], "values": {"mean_charges_e": {"Y": 1.61, "Ni": -0.9, "In": -0.36}, "mean_basin_volumes_Å3": {"Y": 16.7, "Ni": 18.0, "In": 23.8}}, "structure": {"cell": {"a": 4.311, "b": 10.466, "c": 7.301}, "sites": [["Y", "4c", 0, 0.0674, 0.25], ["Ni", "4c", 0, 0.7875, 0.25], ["In", "8f", 0, 0.3553, 0.0496]], "relaxed_in": "r²SCAN", "starting_structure": "a measured one from the Crystallography Open Database"}, "ground_state": {"method": "r²SCAN", "program": "our DFT code", "energy_above_hull_meV_per_atom": 0, "magnetic_order": "none"}, "run_times": {"this_property": ["Our DFT code, r²SCAN single point with Bader charges (8 atoms, 540 k-points): 17 s on 4 vCPUs (AMD EPYC)."]}}